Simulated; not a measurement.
{"molecule": "TiF(OH)2", "what": "How fluorodihydroxotitanium ionises, takes up an electron and breaks into ions, in the gas", "formula": "H2FO2Ti", "ligands": {"OH": "hydroxo"}, "about": "Each species is calculated as one molecule in vacuum, in its lowest form found. Molecules are chosen to fill series, and some have never been made.", "series": ["The ions of MF(OH)2, in the gas", "The ions of Ti(OH)2X, in the gas", "The ions of TiFX2, in the gas", "The ions of TiFₙ(OH)2, in the gas", "The ions of TiF₃₋ₙ(OH)ₙ, in the gas", "The ions of TiF(OH)ₙ, in the gas", "Ions by the loss of F from MF(OH)2, in the gas", "Ions by the loss of X from Ti(OH)2X, in the gas", "Ions by the loss of F from TiFX2, in the gas", "Ions by the loss of F from TiF₃₋ₙ(OH)ₙ, in the gas", "Ions by the loss of F from TiF(OH)ₙ, in the gas", "Ions by the loss of OH from MF(OH)2, in the gas", "Ions by the loss of OH from Ti(OH)2X, in the gas", "Ions by the loss of X from TiFX2, in the gas", "Ions by the loss of OH from TiFₙ(OH)2, in the gas", "Ions by the loss of OH from TiF₃₋ₙ(OH)ₙ, in the gas", "Ions by the loss of OH from TiF(OH)ₙ, in the gas"], "method": {"program": "PySCF 2.15.1, with density fitting. Our own code converges most of its orbitals, by direct minimisation, moves the atoms, and does some of its sums in a faster order.", "structures": "Relaxed in ωB97X-D3(BJ) and def2-TZVP (def2-SVP on C and H past 12 atoms), with core potentials beyond Kr, and with diffuse s and p functions for an anion. Differences of its forces gave the harmonic vibrations. Hirshfeld's charges and spins rest on spherical, spin-restricted Hartree–Fock atoms in their ground configurations, with fractional fillings.", "search": "A neutral's shapes, conformers and spins were searched with the learned potential OrbMol-v2, and then with DFT. Each ion was relaxed in its likely spins, first in def2-SVP, from the neutral's structure, from forms that the potential proposed and, with up to 8 atoms, from stretched and bent ones. It's the lowest form that any start reached, even if its bonds changed. Other isomers weren't searched for, and may lie lower.", "energies": "Differences of single points on those structures, with all electrons and scalar relativity (X2C), in x2c-TZVPPall with diffuse s, p and d functions (on H, x2c-TZVPall with a diffuse s). Each electronic state is the lowest found in ωB97X-D3(BJ), and the other methods start from it. Open shells are unrestricted, and so is a singlet where that was found to lower it. The main method is ωB97M-V, whose VV10 term is added after convergence, and B2GP-PLYP is a double hybrid. Each species has the spin that is lowest in ωB97M-V, unless all three other functionals put another lower. PBE0, and r²SCAN more so, tend to spread a hole or an extra electron too widely, which makes such ions too stable. An anion counts only if it holds its electron, in ωB97M-V and at its own structure, since the energy of one that doesn't depends on the basis.", "CCSD(T)": "On BHandHLYP's determinant of the same state, in x2c-QZVPPall with diffuse s to f functions (on H, x2c-TZVPPall with diffuse s and p). The empty orbitals are cut to the natural ones with fillings over about 10⁻⁴, and MP2 adds the rest. The valence is correlated, with the outer core of groups 1 to 12 and the filled d shell of groups 13 and 14. It isn't extrapolated to a complete basis.", "shared_terms": "Every method's value includes the same spin–orbit shift, from two-component X2C with Boettger's screening, in a split-valence basis, with 30% exact and 70% non-collinear Slater exchange, whose spin part is scaled where a transition metal's spin would otherwise change. In tests that scaling itself lowered a state by up to 0.14 eV (2% of an ionisation energy), and which states had it isn't recorded. The shift can also miss much of a degenerate level's lowering, which matters most in small radicals of heavy metals. Adiabatic values and thresholds are for 0 K, with the same unscaled zero-point energies. Vertical ones have none. An affinity is positive where the anion lies below the neutral.", "neutrals_whose_search_was_refined_in_PBE0-D3(BJ)_in_dft": ["TiF(OH)2", "Ti(OH)2", "OH"]}, "checks_against_measurements": ["On 24 measured vertical ionisation energies of transition metals' compounds (d⁰ and d¹⁰ halides and oxides, metallocenes and two carbonyls), ωB97M-V is off by a mean of 0.22 eV (2.3%), which passes the limit of 5% that was set beforehand, as do its trends. It had no case like this one, so this counts as unchecked.", "On 23 measured adiabatic ionisation energies of transition metals' compounds (small oxides, carbonyls, Cp compounds and three monofluorides), ωB97M-V is off by a mean of 0.22 eV (2.9%), which passes the limit of 5% that was set beforehand, as do its trends. It had no case like this one, so this counts as unchecked.", "On 36 measured adiabatic electron affinities of transition metals' compounds (mostly oxides and carbonyls, with only two halides), ωB97M-V is off by a mean of 0.20 eV (9.8%), which passes the limit of 12% that was set beforehand, as do its trends. It had no case like this one, so this counts as unchecked.", "On 14 measured vertical detachment energies (two thirds of them of metal halides' closed-shell anions), ωB97M-V is off by a mean of 0.13 eV (2.7%), but that is too few to judge. It gave no value for 1 more. Its mean signed error is -2.0%, and its largest is 0.22 eV. Its differences between related molecules are 17% off, and 5 of the 5 that are clearly not zero have the right sign. The other methods' mean errors are PBE0-D3(BJ) 11.1% on 14, r²SCAN-D4 15.0% on 14, B2GP-PLYP-D3(BJ) 5.4% on 14, CCSD(T) 1.2% on 14.", "On 16 measured thresholds of dissociative ionisation (of halomethanes, three hydrides and three carbonyls), ωB97M-V is off by a mean of 0.25 eV (2.1%), which passes the limit of 3% that was set beforehand, as do its trends. It had no case like this one, so this counts as unchecked.", "Vertical affinities and the other thresholds have no check of their own."], "check_of_the_search": "120 of these molecules, of up to 25 atoms, were drawn at random and calculated again from other starts, with twice the search. Of 63 main-group ones, 59 kept their ionisation energies and adiabatic affinity within 0.05 eV (about 0.5% of an ionisation energy), and in 1 a value changed by over 0.2 eV or only one search found the ion. Of 57 with a transition metal, 54 kept their ionisation energies and adiabatic affinity within 0.05 eV (about 0.5% of an ionisation energy), and in none a value changed by over 0.2 eV or only one search found the ion.", "check_in_a_second_code": "Psi4 1.11 repeated ωB97M-V's single points for 56 small molecules drawn at random, from its own first guess and with no search for the electronic state. Of 99 adiabatic ionisation energies and affinities, 88 agree within 0.02 eV (about 0.2% of an ionisation energy, or 1% of an affinity), and 9 differ by over 0.1 eV. In 8 of those Psi4's total energies are the higher, as they would be if it stopped in a higher state. The median difference is 0.3 meV. ", "doubts": ["Some of these results are doubtful; see the notes after them."], "ionisation": {"vertical_ionisation_energy": {"eV": {"ωB97M-V": 8.4, "PBE0-D3(BJ)": 8.31, "r²SCAN-D4": 7.99, "B2GP-PLYP-D3(BJ)": 8.17, "CCSD(T)": 8.25}, "agreement": "They agree on its sign, and span 0.41 eV (5% of ωB97M-V's).", "of_which_eV": {"spin–orbit": 0.0}}, "adiabatic_ionisation_energy": {"eV": {"ωB97M-V": 8.06, "PBE0-D3(BJ)": 7.94, "r²SCAN-D4": 7.69, "B2GP-PLYP-D3(BJ)": 7.89, "CCSD(T)": 7.97}, "agreement": "They agree on its sign, and span 0.37 eV (5% of ωB97M-V's).", "of_which_eV": {"zero-point": 0.03, "spin–orbit": 0.0}}, "the_ion's_relaxation_from_the_neutral's_structure_in_ωB97M-V_eV": -0.38, "the_orbital_that_is_emptied_in_ωB97M-V": {"percent_on": {"Ti 3d": 76, "Ti 4s": 16, "beyond the free atoms' filled and partly filled shells": 6}, "rms_radius_Å": 1.2, "without_that_electron_it_is_a": "singlet"}}, "attachment": {"vertical_electron_affinity": {"eV": {"ωB97M-V": 0.16, "PBE0-D3(BJ)": 0.04, "r²SCAN-D4": 0.09, "B2GP-PLYP-D3(BJ)": 0.17, "CCSD(T)": 0.3}, "agreement": "They leave its sign open, as one is within 0.05 eV of zero, and span 0.26 eV (162% of ωB97M-V's).", "of_which_eV": {"spin–orbit": 0.0}}, "adiabatic_electron_affinity": {"eV": {"ωB97M-V": 0.41, "PBE0-D3(BJ)": 0.29, "r²SCAN-D4": 0.35, "B2GP-PLYP-D3(BJ)": 0.34, "CCSD(T)": 0.41}, "agreement": "They agree on its sign, and span 0.12 eV (29% of ωB97M-V's).", "of_which_eV": {"zero-point": 0.05, "spin–orbit": 0.0}}, "anion's_vertical_detachment_energy": {"eV": {"ωB97M-V": 0.96, "PBE0-D3(BJ)": 0.84, "r²SCAN-D4": 0.86, "B2GP-PLYP-D3(BJ)": 0.9, "CCSD(T)": 0.99}, "agreement": "They agree on its sign, and span 0.15 eV (16% of ωB97M-V's).", "of_which_eV": {"spin–orbit": 0.0}}, "the_ion's_relaxation_from_the_neutral's_structure_in_ωB97M-V_eV": -0.19, "the_extra_electron's_orbital_in_the_relaxed_anion_in_ωB97M-V": {"percent_on": {"Ti 3d": 63, "Ti 4s": 31}, "rms_radius_Å": 1.7, "without_that_electron_it_is_a": "doublet"}}, "breaking": {"a_threshold_is": "The least energy that an electron has to bring, for two parts at rest in their lowest forms. An ion can appear later than that, since no barrier or rate of breaking is calculated, and attachment happens only at the molecule's resonances, which aren't calculated either. A negative threshold means that the step gives out energy. To break a bond into neutrals or an ion pair, an electron usually has to excite the molecule first, which can take several eV more than the energy given. Only the breaks that are listed were calculated, and another, such as one within a ligand or the loss of H2 or HX, may need less.", "breaks": [{"parts": [{"species": "Ti(OH)2", "name": "dihydroxotitanium", "spins": {"Ti(OH)2": "triplet"}, "notes": ["Its ions weren't calculated here."]}, {"species": "F", "name": "fluorine atom", "spins": {"F": "doublet", "F⁺": "triplet", "F⁻": "singlet"}, "in_ωB97M-V_eV": {"adiabatic ionisation energy": 17.43, "adiabatic electron affinity": 3.34}}], "thresholds": [{"bond dissociation energy at 0 K": "TiF(OH)2 → Ti(OH)2 + F", "eV": {"ωB97M-V": 6.34, "PBE0-D3(BJ)": 6.23, "r²SCAN-D4": 6.47, "B2GP-PLYP-D3(BJ)": 6.32, "CCSD(T)": 6.48}, "agreement": "They agree on its sign, and span 0.25 eV (4% of ωB97M-V's).", "of_which_eV": {"zero-point": -0.04, "spin–orbit": 0.0}}, {"dissociative ionisation": "e⁻ + TiF(OH)2 → Ti(OH)2 + F⁺ + 2 e⁻", "eV": {"ωB97M-V": 23.77, "PBE0-D3(BJ)": 23.67, "r²SCAN-D4": 23.99, "B2GP-PLYP-D3(BJ)": 23.69, "CCSD(T)": 23.8}, "agreement": "They agree on its sign, and span 0.32 eV (1% of ωB97M-V's).", "of_which_eV": {"zero-point": -0.04, "spin–orbit": 0.0}, "dissociation_energy_of_TiF(OH)2⁺_into_these_in_ωB97M-V_eV": 15.71}, {"dissociative attachment": "e⁻ + TiF(OH)2 → Ti(OH)2 + F⁻", "eV": {"ωB97M-V": 3.0, "PBE0-D3(BJ)": 3.02, "r²SCAN-D4": 3.18, "B2GP-PLYP-D3(BJ)": 2.96, "CCSD(T)": 3.13}, "agreement": "They agree on its sign, and span 0.22 eV (7% of ωB97M-V's).", "of_which_eV": {"zero-point": -0.04, "spin–orbit": 0.0}, "dissociation_energy_of_TiF(OH)2⁻_into_these_in_ωB97M-V_eV": 3.41}]}, {"parts": [{"species": "TiF(OH)", "name": "fluoro(hydroxo)titanium", "spins": {"TiF(OH)": "triplet", "TiF(OH)⁺": "doublet", "TiF(OH)⁻": "doublet"}, "in_ωB97M-V_eV": {"adiabatic ionisation energy": 7.25, "adiabatic electron affinity": 0.77}}, {"species": "OH", "name": "hydroxyl radical", "spins": {"OH": "doublet", "OH⁺": "triplet", "OH⁻": "singlet"}, "in_ωB97M-V_eV": {"adiabatic ionisation energy": 12.98, "adiabatic electron affinity": 1.7}}], "thresholds": [{"bond dissociation energy at 0 K": "TiF(OH)2 → TiF(OH) + OH", "eV": {"ωB97M-V": 5.11, "PBE0-D3(BJ)": 5.01, "r²SCAN-D4": 5.16, "B2GP-PLYP-D3(BJ)": 5.13, "CCSD(T)": 5.31}, "agreement": "They agree on its sign, and span 0.30 eV (6% of ωB97M-V's).", "of_which_eV": {"zero-point": -0.11, "spin–orbit": 0.0}}, {"dissociative ionisation": "e⁻ + TiF(OH)2 → TiF(OH)⁺ + OH + 2 e⁻", "eV": {"ωB97M-V": 12.36, "PBE0-D3(BJ)": 12.31, "r²SCAN-D4": 12.45, "B2GP-PLYP-D3(BJ)": 12.44, "CCSD(T)": 12.62}, "agreement": "They agree on its sign, and span 0.31 eV (3% of ωB97M-V's).", "of_which_eV": {"zero-point": -0.09, "spin–orbit": 0.0}, "dissociation_energy_of_TiF(OH)2⁺_into_these_in_ωB97M-V_eV": 4.3}, {"dissociative ionisation": "e⁻ + TiF(OH)2 → TiF(OH) + OH⁺ + 2 e⁻", "eV": {"ωB97M-V": 18.08, "PBE0-D3(BJ)": 17.97, "r²SCAN-D4": 18.15, "B2GP-PLYP-D3(BJ)": 18.06, "CCSD(T)": 18.24}, "agreement": "They agree on its sign, and span 0.27 eV (1% of ωB97M-V's).", "of_which_eV": {"zero-point": -0.15, "spin–orbit": 0.0}, "dissociation_energy_of_TiF(OH)2⁺_into_these_in_ωB97M-V_eV": 10.03}, {"dissociative attachment": "e⁻ + TiF(OH)2 → TiF(OH)⁻ + OH", "eV": {"ωB97M-V": 4.34, "PBE0-D3(BJ)": 4.46, "r²SCAN-D4": 4.63, "B2GP-PLYP-D3(BJ)": 4.51, "CCSD(T)": 4.52}, "agreement": "They agree on its sign, and span 0.29 eV (7% of ωB97M-V's).", "of_which_eV": {"zero-point": -0.14, "spin–orbit": 0.0}, "dissociation_energy_of_TiF(OH)2⁻_into_these_in_ωB97M-V_eV": 4.75}, {"dissociative attachment": "e⁻ + TiF(OH)2 → TiF(OH) + OH⁻", "eV": {"ωB97M-V": 3.4, "PBE0-D3(BJ)": 3.44, "r²SCAN-D4": 3.54, "B2GP-PLYP-D3(BJ)": 3.39, "CCSD(T)": 3.53}, "agreement": "They agree on its sign, and span 0.15 eV (4% of ωB97M-V's).", "of_which_eV": {"zero-point": -0.11, "spin–orbit": 0.0}, "dissociation_energy_of_TiF(OH)2⁻_into_these_in_ωB97M-V_eV": 3.81}, {"ion pair": "e⁻ + TiF(OH)2 → TiF(OH)⁺ + OH⁻ + e⁻", "eV": {"ωB97M-V": 10.65, "PBE0-D3(BJ)": 10.73, "r²SCAN-D4": 10.84, "B2GP-PLYP-D3(BJ)": 10.7, "CCSD(T)": 10.84}, "agreement": "They agree on its sign, and span 0.19 eV (2% of ωB97M-V's).", "of_which_eV": {"zero-point": -0.08, "spin–orbit": 0.0}}]}], "notes": ["Some or all of the channels that give an ion of Ti(OH)2 are missing here, and they may need much less than those given."]}, "structures": [{"species": "TiF(OH)2", "spin": "doublet", "⟨S²⟩_in_ωB97M-V": 0.75, "in_ωB97X-D3(BJ)": {"parts": [{"part": "Ti", "count": 1, "Hirshfeld_charge_e": 0.66, "Hirshfeld_spin": 0.98}, {"part": "F", "count": 1, "distances_Å": {"Ti–F": 1.798}, "Hirshfeld_charge_e": -0.28, "Hirshfeld_spin": 0.0}, {"part": "OH", "count": 2, "distances_Å": {"Ti–O": 1.796}, "Hirshfeld_charge_e": -0.19, "Hirshfeld_spin": 0.01}], "angles_degrees": {"F–Ti–O": [119, 120], "O–Ti–O": [121]}, "zero_point_energy_eV": 0.733, "harmonic_wavenumbers_cm⁻¹": "104 115 169 188 277 331 380 669 773 802 4000 4009", "atoms_Å": "Ti 0.000 0.000 0.000; F -1.322 1.177 0.314; O 0.574 -1.037 1.350; H 1.068 -1.677 1.856; O 0.716 -0.115 -1.639; H 1.137 -0.232 -2.486"}}, {"species": "TiF(OH)2⁺", "spin": "singlet", "spins_relaxed": ["singlet", "triplet"], "starts_relaxed": {"by the learned potential": 30, "by DFT": 8}, "in_ωB97X-D3(BJ)": {"parts": [{"part": "Ti", "count": 1, "Hirshfeld_charge_e": 1.14}, {"part": "F", "count": 1, "distances_Å": {"Ti–F": 1.719}, "Hirshfeld_charge_e": -0.15}, {"part": "OH", "count": 2, "distances_Å": {"Ti–O": 1.712}, "Hirshfeld_charge_e": 0.0}], "angles_degrees": {"F–Ti–O": [114], "O–Ti–O": [116]}, "zero_point_energy_eV": 0.764, "harmonic_wavenumbers_cm⁻¹": "78 126 208 224 329 473 523 818 923 951 3827 3844", "atoms_Å": "Ti 0.000 0.000 0.000; F -1.008 1.365 0.275; O 0.953 -0.456 1.347; H 1.695 -0.643 1.937; O 0.789 0.001 -1.517; H 1.391 0.085 -2.268"}}, {"species": "TiF(OH)2⁻", "spin": "singlet", "spins_relaxed": ["singlet", "triplet"], "electronic_energies_of_other_low_spins_over_this_one_eV": {"triplet": {"ωB97M-V": 0.2, "PBE0-D3(BJ)": 0.03, "r²SCAN-D4": 0.17, "B2GP-PLYP-D3(BJ)": 0.15}}, "starts_relaxed": {"by the learned potential": 52, "by DFT": 16}, "in_ωB97X-D3(BJ)": {"parts": [{"part": "Ti", "count": 1, "Hirshfeld_charge_e": 0.06}, {"part": "F", "count": 1, "distances_Å": {"Ti–F": 1.853}, "Hirshfeld_charge_e": -0.36}, {"part": "OH", "count": 2, "distances_Å": {"Ti–O": 1.898}, "Hirshfeld_charge_e": -0.35}], "angles_degrees": {"F–Ti–O": [120], "O–Ti–O": [119]}, "zero_point_energy_eV": 0.681, "harmonic_wavenumbers_cm⁻¹": "125 130 158 176 223 340 347 522 631 636 3848 3855", "atoms_Å": "Ti 0.000 0.000 0.000; F -1.459 1.088 0.348; O 0.649 -1.185 1.332; H 1.423 -0.856 1.801; O 0.675 -0.142 -1.767; H 1.455 0.399 -1.931"}}], "notes_on_the_results": {"doubts": ["CCSD(T) is unsure, since its triples move it by 0.61 eV for the vertical ionisation energy.", "In the reference determinant of CCSD(T), TiF(OH)2⁻ is a mixture of spins (⟨S²⟩ is 0.47, against 0.00 for a pure singlet), which makes CCSD(T) less sure.", "In the reference determinant of B2GP-PLYP-D3(BJ), TiF(OH)⁻ is a mixture of spins (⟨S²⟩ is 1.01, against 0.75 for a pure doublet), which makes B2GP-PLYP-D3(BJ) less sure."]}, "run_times": ["ωB97X-D3(BJ) relaxations of a neutral species, with its vibrations, and its single points in four functionals and with spin–orbit coupling, and its ions at that structure, its Hartree–Fock orbitals and its dipole in small fields, in PySCF, 4 runs (1 to 6 atoms): 14 to 588 s each on 4 vCPUs (AMD EPYC).", "CCSD(T) in a quadruple-zeta basis, in PySCF, 6 runs (6 atoms): 58 to 544 s each on 16 vCPUs (AMD EPYC, Intel Xeon).", "search over the ions' shapes, conformers and spins, with the learned potential OrbMol-v2, 2 runs (4 to 6 atoms): 21 to 39 s each on 4 vCPUs (AMD EPYC).", "ωB97X-D3(BJ) relaxations of a cation, with its vibrations, and its single points in four functionals and with spin–orbit coupling, in PySCF, 4 runs (1 to 6 atoms): 10 to 292 s each on 4 vCPUs (AMD EPYC, Intel Xeon).", "ωB97X-D3(BJ) relaxations of an anion, with its vibrations, and its single points in four functionals and with spin–orbit coupling, in PySCF, 4 runs (1 to 6 atoms): 13 to 1,444 s each on 4 vCPUs (AMD EPYC).", "ωB97X-D3(BJ) relaxations of a neutral species, with its vibrations, and its single points in four functionals and with spin–orbit coupling, in PySCF (5 atoms): 283 s on 4 vCPUs (AMD EPYC).", "CCSD(T) in a quadruple-zeta basis, in PySCF, 4 runs (4 to 5 atoms): 98 to 602 s each on 8 vCPUs (AMD EPYC, Intel Xeon).", "CCSD(T) in a quadruple-zeta basis, in PySCF, 6 runs (1 to 2 atoms): 7 to 8 s each on 4 vCPUs (AMD EPYC).", "search over shapes, conformers and spins, with the learned potential OrbMol-v2 (4 atoms): 24 s on 4 vCPUs (AMD EPYC)."]}